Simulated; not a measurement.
{"formula": "MnP2O7", "space_group": "P-1", "property": "dielectric response", "method": {"name": "r²SCAN+U (U = 1.7 eV on Mn) finite displacements for the vibrations and the Born charges, by forces and Berry phases, and HSE06 perturbation theory for the electronic permittivity, at 0 K, in its magnetic order", "program": "dft", "known_error": "In our tests of this method on magnetic insulators in which HSE06 gave a value, most of them with a U, the electronic permittivity was typically 5% from the measured one (12 crystals, whose mean errors reached 10%), and the static one typically 7% (15, many measured at room temperature, whose mean errors reached 21%)."}, "notes": ["Perturbation theory here doesn't take r²SCAN with spin, so the electronic permittivity is HSE06's, on the same structure.", "The indices and the reflectance, at normal incidence, hold well below the gap and above the vibrations, and the polarisability is by Clausius and Mossotti's relation. A single permittivity is a mean over directions, and the single index and the reflectance follow from the mean electronic permittivity. The principal indices are listed lowest first, and the birefringence is their spread.", "Tensors have x along a and y in the plane of a and b, and a Born tensor is that of the atom at its site's listed position, with a row for each direction of the field. An element's sites are numbered in the structure's order.", "The listed frequencies are harmonic, at Γ and transverse, with each degenerate set given once. Stability away from Γ wasn't calculated.", "The remaining notes are on the crystal's structure and ground state.", "In our tests on oxides, the gap in r²SCAN with a U missed measured ones by 0.5 eV on average, and was about as often too wide as too narrow.", "r²SCAN+U can choose the wrong magnetic order, or give one to a crystal that really has none."], "values": {"static_permittivity": 8.09, "electronic_permittivity": 3.64, "ionic_permittivity": 4.45, "refractive_index": 1.91, "principal_refractive_indices": [1.824, 1.907, 1.99], "birefringence": 0.166, "reflectance_below_the_gap": 0.098, "electronic_polarisability_Å3_per_formula_unit": 13.2, "static_permittivity_tensor": [[9.01, -0.69, -0.5], [-0.69, 7.38, 0.65], [-0.5, 0.65, 7.88]], "electronic_permittivity_tensor": [[3.83, -0.21, -0.09], [-0.21, 3.42, 0.06], [-0.09, 0.06, 3.68]], "born_charges_e": [{"site": "Mn1", "mean": 4.85, "tensor": [[5.07, 0.19, -0.4], [-0.75, 5.02, -0.13], [0.52, -0.04, 4.47]]}, {"site": "Mn2", "mean": 4.49, "tensor": [[5.14, -0.51, 0.47], [-0.5, 3.2, 0.08], [-0.69, 0.69, 5.14]]}, {"site": "P1", "mean": 4.7, "tensor": [[4.87, -0.86, -0.5], [0.71, 4.62, -1.0], [0.26, -1.35, 4.61]]}, {"site": "P2", "mean": 4.64, "tensor": [[5.31, -0.63, 0.17], [0.07, 4.09, 1.93], [-0.55, 1.42, 4.53]]}, {"site": "O1", "mean": -2.13, "tensor": [[-1.07, 0.6, -0.36], [0.02, -2.98, 1.73], [-0.13, 1.9, -2.34]]}, {"site": "O2", "mean": -1.83, "tensor": [[-2.49, -0.39, 1.27], [-0.62, -1.03, 0.55], [1.12, 0.41, -1.97]]}, {"site": "O3", "mean": -1.92, "tensor": [[-1.53, -0.71, -0.07], [-0.84, -2.73, -0.44], [-0.21, -0.58, -1.51]]}, {"site": "O4", "mean": -2.06, "tensor": [[-2.9, 1.3, 0.8], [1.28, -1.79, -0.7], [1.26, -1.01, -1.48]]}, {"site": "O5", "mean": -2.09, "tensor": [[-3.16, 0.91, -1.15], [0.68, -1.14, 0.54], [-1.51, 0.7, -1.98]]}, {"site": "O6", "mean": -1.97, "tensor": [[-2.75, -0.75, -1.17], [-1.18, -1.52, -1.05], [-0.98, -0.59, -1.65]]}, {"site": "O7", "mean": -2.01, "tensor": [[-1.4, 0.69, 0.98], [0.51, -1.62, -1.55], [0.83, -1.22, -3.01]]}], "infrared_active_frequencies_cm-1": [151, 183, 214, 242, 258, 272, 282, 314, 317, 327, 367, 404, 406, 434, 452, 476, 514, 538, 558, 608, 621, 644, 766, 919, 1006, 1026, 1038, 1043, 1060, 1092], "permittivity_that_each_adds": [0.02, 0.07, 0.04, 0.01, 0.01, 0.08, 0.14, 0.11, 0.03, 0.28, 0.7, 0.07, 0.2, 0.28, 0.32, 0.23, 0.16, 0.01, 0.05, 0.03, 0.01, 0.13, 0.05, 0.23, 0.44, 0.17, 0.31, 0.06, 0.11, 0.06], "other_optical_frequencies_cm-1": [95, 101, 118, 215, 225, 235, 286, 313, 352, 398, 405, 431, 452, 479, 495, 521, 569, 585, 608, 787, 939, 1029, 1062, 1078, 1086, 1109, 1218], "highest_polar_longitudinal_frequency_cm-1": 1238}, "structure": {"cell": {"a": 4.684, "b": 6.744, "c": 7.778, "alpha": 91.31, "beta": 92.82, "gamma": 105.45}, "sites": [["Mn", "1a", 0, 0, 0], ["Mn", "1h", 0.5, 0.5, 0.5], ["P", "2i", 0.0229, 0.6378, 0.2616], ["P", "2i", 0.3886, 0.7544, 0.8109], ["O", "2i", 0.1231, 0.8289, 0.1579], ["O", "2i", 0.1452, 0.3331, 0.5816], ["O", "2i", 0.1929, 0.534, 0.864], ["O", "2i", 0.2045, 0.9081, 0.8236], ["O", "2i", 0.2954, 0.5626, 0.3047], ["O", "2i", 0.3448, 0.2093, 0.0618], ["O", "2i", 0.4548, 0.7344, 0.622]], "relaxed_in": "r²SCAN+U (U = 1.7 eV on Mn)", "starting_structure": "a calculated one from the Materials Project"}, "ground_state": {"method": "r²SCAN+U", "program": "dft", "energy_above_hull_meV_per_atom": 0, "magnetic_order": "antiferromagnetic"}, "notes_on_the_results": {"notes": ["Of the 4.45 that the ions add to the mean permittivity, 0.70 comes from the vibration at 367 cm⁻¹ (kinetic energy 50% O and 40% Mn) and 0.44 from that at 1006 cm⁻¹ (60% O and 40% P). The lowest vibration that adds 0.1 or more is at 282 cm⁻¹ (81% O and 11% Mn), and adds 0.14. The polar vibrations' mean frequency, weighted by what each adds and taken over inverse squares, is 446 cm⁻¹. That leaves out those under 214 cm⁻¹, which together add only 0.09.", "The lowest optical vibration's kinetic energy is 86% O and 14% P, and the highest one's 60% O and 40% P.", "The structure's symmetry forbids piezoelectricity.", "For comparison, the crystal was relaxed again and calculated wholly in PBEsol, with a U of 3.9 eV on Mn. Its volume there is 1.0% larger. Its gap on the k-mesh is then 1.41 eV. That gives a mean electronic permittivity of 4.54 and a static one of 9.02, with the lowest vibration at 79 cm⁻¹. That relaxation, and any run in PBEsol with phonons or Berry phases, count in this record's times, but not in its values."]}, "run_times": {"this_property": ["r²SCAN+U finite-difference Γ-point phonons with their ground state (40 atoms, 40 k-points, spin-polarised): 23 min on 16 vCPUs (AMD EPYC).", "r²SCAN+U single point with Berry-phase polarisation, 61 runs (40 atoms, 54 k-points, spin-polarised): 10 to 62 s each on 16 vCPUs, summing to 47 min.", "HSE06 single point (40 atoms, 12 k-points, spin-polarised): 42 s on 16 vCPUs (AMD EPYC).", "HSE06 DFPT permittivity and Born charges with their ground state (40 atoms, 12 k-points, further k-points of its own for the field's response, spin-polarised): 7.4 min on 32 vCPUs (AMD EPYC).", "PBEsol+U single point, 2 runs (40 atoms, spin-polarised): 12 s (20 k-points) and 39 s (90 k-points) on 16 vCPUs (AMD EPYC).", "PBEsol+U relaxation (40 atoms, 20 k-points, spin-polarised, 7 steps): 22 s on 16 vCPUs (AMD EPYC).", "PBEsol+U single point with band energies, 2 runs (40 atoms, 90 k-points, spin-polarised): 42 s (bands at 37 k-points) and 61 s (bands at 76 k-points) on 16 vCPUs (AMD EPYC).", "PBEsol+U DFPT Γ-point phonons, permittivity and Born charges with their ground state (40 atoms, 40 k-points, further k-points of its own for the field's response, spin-polarised): 9.5 min on 16 vCPUs (AMD EPYC).", "Together these used 26 vCPU-hours."]}}